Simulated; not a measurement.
{"formula": "PdTh2Se4", "space_group": "Fdd2", "property": "electric field gradients and quadrupole couplings", "method": {"name": "r²SCAN+rVV10", "program": "dft", "known_error": "In our tests on 74 crystals, 83 quadrupole couplings of various elements lay typically 10% from the measured ones, and within 25% four times in five, though small ones can be far off."}, "notes": ["The gradients are for atoms at rest. Vzz is the tensor's principal value of largest size. A coupling is the size of eQVzz/h, for the isotope's tabulated quadrupole moment Q (Stone, IAEA, INDC(NDS)-0833, 2021). A site's number counts its element's sites in the structure's order.", "Spin–orbit coupling is left out, which can move the gradients at and beside Th. In our tests it moved some heavy elements' by next to nothing, and Bi's in Bi₂Se₃ by over half.", "We haven't compared a gradient at Th with measurement, so the known error doesn't cover it.", "The remaining notes are on the crystal's structure and ground state.", "The gap in r²SCAN+rVV10 is typically 20 to 30% too narrow, by our tests."], "caution": "Some of these results are doubtful; see the notes after them.", "structure": {"cell": {"a": 11.481, "b": 13.772, "c": 9.005}, "sites": [["Pd", "8a", 0, 0, 0], ["Th", "16b", 0.0477, 0.2176, 0.9049], ["Se", "16b", 0.0312, 0.1266, 0.6094], ["Se", "16b", 0.0793, 0.1388, 0.2065]], "relaxed_in": "r²SCAN+rVV10", "starting_structure": "a guess, made by putting other elements into another crystal's structure, and relaxing or resizing it with learned potentials"}, "values": {"sites": {"Pd": {"Vzz_1e21_V_per_m2": null}, "Th": {"Vzz_1e21_V_per_m2": 8.63, "asymmetry": 0.7, "Vzz_axis": "at 46° to its shortest bond (to Se)", "isotope": "229Th", "quadrupole_coupling_size_MHz": 649, "highest_NQR_line_MHz": 180}, "Se1": {"Vzz_1e21_V_per_m2": -2.55, "asymmetry": 0.32}, "Se2": {"Vzz_1e21_V_per_m2": 16.5, "asymmetry": 0.45}}}, "ground_state": {"method": "r²SCAN+rVV10", "program": "dft", "energy_above_hull_meV_per_atom": 0, "magnetic_order": "none"}, "notes_on_the_results": {"notes": ["In 10²¹ V/m², Vzz comes out as +8.62 (asymmetry 0.84) at Pd. That isn't given as a value, since it's what is left of large parts that cancel, on which our codes have disagreed.", "Where the asymmetry is near 1, Vzz's sign and axis say little."]}, "run_times": {"this_property": ["r²SCAN+rVV10 single point with electric field gradients (14 atoms, 5×5×5 k-mesh): 55 s on 4 vCPUs (Intel Xeon)."]}}